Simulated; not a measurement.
{"formula": "TiSnO4", "space_group": "I4_1md", "property": "point defect", "of": {"defect": "Cr on Sn's site"}, "method": {"name": "HSE06 supercell at one k-point, with the atoms held where r²SCAN left them after a search in PBEsol, and corrected for its size", "program": "VASP 6.6.1, with our DFT code for the band gap and the permittivities, and pydefect 0.10.1 for the correction", "known_error": "Twelve levels of V to Ni in five semiconductors, none an oxide or halide, lay 0.2 eV too near the valence band on average and up to 0.75."}, "notes": ["Charges from +2 to −2 were calculated, in a supercell of 96 atoms whose images lie 11.2 Å apart. There, at one mean-value k-point, away from Γ, VASP relaxed 32 defect structures with PBEsol, and then, with r²SCAN, the best at each charge that the defect held. A relaxation stops, often at its first step in the second functional, once it is predicted to gain under 4 meV more in the first or 8 meV in the second, and that gain is counted. One that runs out of steps may have up to 50 meV left. The size correction (after Kumagai and Oba) uses a static permittivity of 26 to 137 by axis.", "Only the nearest neighbours are listed, so longer bonds may be left out.", "In such a compound of Ti, HSE06's gap may be too wide as well as too narrow, and the levels' depths err with it.", "The remaining notes are on the crystal's structure and ground state.", "The gap in r²SCAN is typically 20 to 30% too narrow, by our tests."], "caution": "Some of these results are doubtful; see the notes after them.", "structure": {"cell": {"a": 6.618, "c": 6.177}, "sites": [["Ti", "4a", 0, 0, 0], ["Sn", "4a", 0, 0, 0.4978], ["O", "8b", 0, 0.1932, 0.7589], ["O", "8b", 0, 0.1965, 0.2363]], "relaxed_in": "r²SCAN", "starting_structure": "a calculated one from the Alexandria database"}, "values": {"host_band_gap_eV": 3.44, "stable_charges": [2, 1, 0, -1], "transition_levels": [{"charges": "+2/+1", "above_valence_band_eV": 0.35, "below_conduction_band_eV": 3.08}, {"charges": "+1/0", "above_valence_band_eV": 0.67, "below_conduction_band_eV": 2.76}, {"charges": "0/-1", "above_valence_band_eV": 1.23, "below_conduction_band_eV": 2.2}]}, "ground_state": {"method": "r²SCAN", "program": "our DFT code", "energy_above_hull_meV_per_atom": 49, "magnetic_order": "none"}, "notes_on_the_results": {"notes": ["VASP then ran HSE06 on five of the defect's structures and on the perfect cell, with the atoms held. Those are the states that were stable in r²SCAN or might become so, with any other spin that lay lowest in PBEsol but that neither of the two could hold, and the hybrid hasn't tested any other charge. The valence-band top is the perfect cell's highest level, moved by r²SCAN's step from its k-point to the true top, and the gap of 3.4 eV is HSE06's by our DFT code. These values leave out spin–orbit coupling, which hardly changes the ground state's gap.", "As the Fermi level rises through the gap, the defect's charge goes from +2 to +1, then 0, then −1. (+2/+1) lies 0.35 eV above the valence-band top and 3.08 eV below the conduction-band bottom. (+1/0) lies 0.67 eV above the valence-band top and 2.76 eV below the conduction-band bottom. (0/−1) lies 1.23 eV above the valence-band top and 2.20 eV below the conduction-band bottom.", "Counting from the valence-band top, the study from r²SCAN's energies, in the same gap, has (+2/+1) at 0.90 eV; (+1/0) at 1.17 eV; (0/−1) at 1.65 eV.", "At a charge of +2, it has 6 O at 1.65 to 2.07 Å, where Sn had 6 O at 2.03 to 2.07 Å. At a charge of +1, with one unpaired electron and 78% of the atoms' spin on one Cr, it has 6 O at 1.72 to 2.04 Å, where Sn had 6 O at 2.03 to 2.07 Å. At a charge of 0, with two unpaired electrons and 90% of the atoms' spin on one Cr, it has 6 O at 1.84 to 1.98 Å, where Sn had 6 O at 2.03 to 2.07 Å. At a charge of −1, with three unpaired electrons and 96% of the atoms' spin on one Cr, it has 6 O at 1.97 to 2.02 Å, where Sn had 6 O at 2.03 to 2.07 Å.", "In HSE06 some of the charge is in a band at a charge of −2, so that state is left out.", "At a charge of +2, HSE06 leaves a force of 1.1 eV/Å, net of any in the perfect cell, on an atom, so that state might gain up to some tenths of an eV by relaxing.", "At a charge of 0 at least one starting structure didn't settle, or rearranged the whole cell, and is left out. Where Cr has a partly filled d or f shell, its levels are less sure, since its structures and spins come from semilocal functionals, and a hybrid too can misplace such a shell.", "The remaining notes are on the crystal's structure and ground state.", "Another structure of this formula, one from the Materials Project in space group Cmmm, lies 24 meV per atom below the crystal."]}, "run_times": {"this_property": ["Our DFT code, r²SCAN single point (12 atoms, 4×4×4 k-mesh): 8 s on 4 vCPUs (AMD EPYC).", "Our DFT code, HSE06 single point (12 atoms, 4×4×4 k-mesh): 14 s on 16 vCPUs (AMD EPYC).", "Our DFT code, r²SCAN single point with band energies (12 atoms, 5×5×5 k-mesh, bands at 4 k-points): 9 s on 4 vCPUs (AMD EPYC).", "Our DFT code, r²SCAN DFPT Γ-point phonons, permittivity and Born charges with their ground state (12 atoms, 5×5×5 k-mesh, further k-points of its own for the field's response): 26 s on 16 vCPUs (AMD EPYC).", "Our DFT code, r²SCAN DFPT Γ-point phonons with their ground state (12 atoms, 8×8×8 k-mesh): 53 s on 16 vCPUs (AMD EPYC).", "pydefect, finite-size charge corrections, 30 runs: 2 to 4 s each on 4 vCPUs, summing to 69 s.", "Its runs, timed or not, include those on the perfect crystal, and the semilocal search for the defect's structures."]}}